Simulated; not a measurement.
{"formula": "Sr3PoO6", "space_group": "P2_1/c", "property": "electric field gradients and quadrupole couplings", "method": {"name": "r²SCAN", "program": "dft", "known_error": "In our tests on 74 crystals, 83 quadrupole couplings of various elements lay typically 10% from the measured ones, and within 25% four times in five, though small ones can be far off."}, "notes": ["The gradients are for atoms at rest. Vzz is the tensor's principal value of largest size. A coupling is the size of eQVzz/h, for the isotope's tabulated quadrupole moment Q (Stone, IAEA, INDC(NDS)-0833, 2021). A site's number counts its element's sites in the structure's order.", "Spin–orbit coupling is left out, which can move the gradients at and beside Po. In our tests it moved some heavy elements' by next to nothing, and Bi's in Bi₂Se₃ by over half.", "We haven't compared a gradient at Po with measurement, so the known error doesn't cover it.", "The remaining notes are on the crystal's structure and ground state.", "Nearly all the compounds of Po from which the hull is built are copies of like elements' compounds, so a missing competing phase is likelier than usual."], "caution": "Some of these results are doubtful; see the notes after them.", "structure": {"cell": {"a": 5.957, "b": 6.194, "c": 10.427, "beta": 124.99}, "sites": [["Sr", "2a", 0, 0, 0], ["Sr", "4e", 0.2607, 0.0509, 0.746], ["Po", "2d", 0.5, 0, 0.5], ["O", "4e", 0.166, 0.0531, 0.2754], ["O", "4e", 0.2695, 0.6798, 0.0482], ["O", "4e", 0.3956, 0.2282, 0.0682]], "relaxed_in": "r²SCAN", "starting_structure": "a guess, made by putting other elements into another crystal's structure, with its cell estimated from like compounds, by learned potentials and a fit to DFT's volumes"}, "values": {"sites": {"Sr1": {"Vzz_1e21_V_per_m2": -3.02, "asymmetry": 0.46, "isotope": "87Sr", "quadrupole_coupling_size_MHz": 22.3, "highest_NQR_line_MHz": 3.65}, "Sr2": {"Vzz_1e21_V_per_m2": -5.78, "asymmetry": 0.52, "isotope": "87Sr", "quadrupole_coupling_size_MHz": 42.7, "highest_NQR_line_MHz": 6.95}, "Po": {"Vzz_1e21_V_per_m2": 3.23, "asymmetry": 0.96}, "O1": {"Vzz_1e21_V_per_m2": 11.3, "asymmetry": 0.05, "Vzz_axis": "towards a neighbouring Po", "isotope": "17O", "quadrupole_coupling_size_MHz": 6.99, "highest_NQR_line_MHz": 2.1}, "O2": {"Vzz_1e21_V_per_m2": 11.0, "asymmetry": 0.19, "Vzz_axis": "towards a neighbouring Po", "isotope": "17O", "quadrupole_coupling_size_MHz": 6.78, "highest_NQR_line_MHz": 2.02}, "O3": {"Vzz_1e21_V_per_m2": 11.1, "asymmetry": 0.19, "Vzz_axis": "towards a neighbouring Po", "isotope": "17O", "quadrupole_coupling_size_MHz": 6.88, "highest_NQR_line_MHz": 2.05}}}, "ground_state": {"method": "r²SCAN", "program": "dft", "energy_above_hull_meV_per_atom": 0, "magnetic_order": "none"}, "notes_on_the_results": {"notes": ["By Löwdin's projections, O1's p orbital along the axis of Vzz holds 1.47 electrons, and the two across it 1.77 each on average; O2's p orbital along the axis of Vzz holds 1.47 electrons, and the two across it 1.77 each on average; O3's p orbital along the axis of Vzz holds 1.47 electrons, and the two across it 1.77 each on average. These counts move charge from anions to cations, so they compare only between sites with like neighbours, and to about 0.03 electron. In our tests such counts followed large changes of a gradient, but not always those of about 10%.", "Where the asymmetry is near 1, Vzz's sign and axis say little.", "The remaining notes are on the crystal's structure and ground state.", "Spin–orbit coupling narrows the gap in r²SCAN little, if at all. In our tests on such compounds of Pb, Bi or Po, that gap was typically 20 to 30% narrower than HSE06's, which may itself be too wide."]}, "run_times": {"this_property": ["r²SCAN single point with electric field gradients (20 atoms, 120 k-points): 21 s on 16 vCPUs (Intel Xeon).", "r²SCAN single point (20 atoms, 120 k-points): 20 s on 16 vCPUs (Intel Xeon).", "Together these used 11 vCPU-minutes."]}}